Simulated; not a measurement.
{"formula": "SrCaHf2O6", "space_group": "Imm2", "property": "Raman spectrum", "method": {"name": "harmonic modes at Γ, from force constants, Born charges and Raman tensors by perturbation theory in r²SCAN, with Placzek's formula for a powder's areas at 532 nm and 300 K, off resonance", "program": "The DFT code, with our own scripts for the modes, their symmetries and their areas", "known_error": "In our tests on 40 insulators, half of 110 measured Raman lines were met within 1.4%, and nine in ten within 7%; the line of largest area was the one that is measured strongest in 8 of 10 crystals (whose spectra we took from memory), and no efficiency was set against a measured one."}, "notes": ["Strongest means of largest area. Widths aren't calculated, and a narrow line may stand taller.", "Only a few kinds of bond are examined in naming a mode's motion, so it may also stretch others.", "Polar modes are given at their transverse frequencies, with only the Raman area that is scattered within about 15 cm⁻¹ of those. Their longitudinal and oblique waves scatter at other frequencies, and are left out of the lines, the total and the shares.", "Stability away from Γ wasn't calculated.", "The values leave out spin–orbit coupling.", "The remaining notes are on the crystal's structure and ground state.", "The gap in r²SCAN is typically 20 to 30% too narrow, by our tests."], "caution": "Some of these results are doubtful; see the notes after them.", "values": {"lines_allowed_by_symmetry": 27, "strongest_line_cm-1": 105, "strongest_line_percent_of_area": 20, "strongest_line_efficiency_1e-9_per_cm_per_sr": 37, "total_efficiency_1e-9_per_cm_per_sr": 190, "lines": [{"frequency_cm-1": 39, "symmetry": "B1", "area_percent_of_strongest": null, "kinetic_energy_and_motion": "O 56%, Ca 43%"}, {"frequency_cm-1": 105, "symmetry": "A2", "area_percent_of_strongest": 100, "kinetic_energy_and_motion": "O 100%"}, {"frequency_cm-1": 112, "symmetry": "B1", "area_percent_of_strongest": 3, "kinetic_energy_and_motion": "Sr 68%, O 24%"}, {"frequency_cm-1": 141, "symmetry": "B2", "area_percent_of_strongest": 4, "kinetic_energy_and_motion": "Sr 83%"}, {"frequency_cm-1": 165, "symmetry": "A1", "area_percent_of_strongest": 20, "kinetic_energy_and_motion": "Sr 77%, Hf 21%"}, {"frequency_cm-1": 176, "symmetry": "B2", "area_percent_of_strongest": 2, "kinetic_energy_and_motion": "Hf 53%, Ca 29%, O 16%"}, {"frequency_cm-1": 186, "symmetry": "B1", "area_percent_of_strongest": 84, "kinetic_energy_and_motion": "O 70%, Ca 18%"}, {"frequency_cm-1": 194, "symmetry": "B2", "area_percent_of_strongest": 4, "kinetic_energy_and_motion": "Ca 60%, O 29%"}, {"frequency_cm-1": 199, "symmetry": "A1", "area_percent_of_strongest": 8, "kinetic_energy_and_motion": "Hf 76%"}, {"frequency_cm-1": 205, "symmetry": "B1", "area_percent_of_strongest": 13, "kinetic_energy_and_motion": "O 47%, Ca 27%, Hf 23%"}, {"frequency_cm-1": 212, "symmetry": "A2", "area_percent_of_strongest": "<1", "kinetic_energy_and_motion": "Hf 81%, O 19%"}, {"frequency_cm-1": 214, "symmetry": "A1", "area_percent_of_strongest": 30, "kinetic_energy_and_motion": "Ca 82%, Hf 15%"}, {"frequency_cm-1": 231, "symmetry": "B1", "area_percent_of_strongest": 2, "kinetic_energy_and_motion": "O 91%"}, {"frequency_cm-1": 261, "symmetry": "A2", "area_percent_of_strongest": 2, "kinetic_energy_and_motion": "O 82%, Hf 18%"}, {"frequency_cm-1": 261, "symmetry": "B2", "area_percent_of_strongest": 3, "kinetic_energy_and_motion": "Hf 60%, O 37%"}, {"frequency_cm-1": 264, "symmetry": "A1", "area_percent_of_strongest": 14, "kinetic_energy_and_motion": "O 75%, Hf 21%"}, {"frequency_cm-1": 305, "symmetry": "A1", "area_percent_of_strongest": 16, "kinetic_energy_and_motion": "O 95%"}, {"frequency_cm-1": 338, "symmetry": "A1", "area_percent_of_strongest": 3, "kinetic_energy_and_motion": "O 95%"}, {"frequency_cm-1": 402, "symmetry": "B1", "area_percent_of_strongest": 21, "kinetic_energy_and_motion": "O 98%"}, {"frequency_cm-1": 410, "symmetry": "B2", "area_percent_of_strongest": 12, "kinetic_energy_and_motion": "O 99%"}, {"frequency_cm-1": 443, "symmetry": "A1", "area_percent_of_strongest": 75, "kinetic_energy_and_motion": "O 100%"}, {"frequency_cm-1": 512, "symmetry": "B2", "area_percent_of_strongest": 2, "kinetic_energy_and_motion": "O 99%; stretches Hf–O"}, {"frequency_cm-1": 530, "symmetry": "B1", "area_percent_of_strongest": "<1", "kinetic_energy_and_motion": "O 99%; stretches Hf–O"}, {"frequency_cm-1": 566, "symmetry": "A1", "area_percent_of_strongest": 3, "kinetic_energy_and_motion": "O 99%; stretches Hf–O"}, {"frequency_cm-1": 588, "symmetry": "B2", "area_percent_of_strongest": 55, "kinetic_energy_and_motion": "O 100%; stretches Hf–O"}, {"frequency_cm-1": 599, "symmetry": "A2", "area_percent_of_strongest": 23, "kinetic_energy_and_motion": "O 100%; stretches Hf–O"}, {"frequency_cm-1": 816, "symmetry": "B2", "area_percent_of_strongest": "<1", "kinetic_energy_and_motion": "O 100%; stretches Hf–O"}], "optical_modes_by_where_symmetry_allows_them": {"Raman": "4A2", "Raman and infrared": "8A1 + 7B1 + 8B2"}, "mean_electronic_permittivity": 4.08}, "structure": {"cell": {"a": 5.761, "b": 8.043, "c": 5.729}, "sites": [["Sr", "2a", 0, 0, 0], ["Ca", "2b", 0, 0.5, 0.0335], ["Hf", "4d", 0, 0.2501, 0.5109], ["O", "2a", 0, 0, 0.4262], ["O", "2b", 0, 0.5, 0.618], ["O", "8e", 0.2414, 0.303, 0.2502]], "relaxed_in": "r²SCAN", "starting_structure": "a calculated one, made by putting other elements into a structure from the Materials Project or the Crystallography Open Database and relaxing it with the learned potential PET-OMat"}, "ground_state": {"method": "r²SCAN", "program": "dft", "energy_above_hull_meV_per_atom": 20, "magnetic_order": "none"}, "notes_on_the_results": {"notes": ["Its lines under 50 cm⁻¹ aren't counted among the strongest, in the shares or in the efficiencies. They lie close to the laser's own line, and their areas go nearly as the inverse square of an unsure frequency. As calculated, and in percent of the strongest line above 50 cm⁻¹, the area is under 1 at 39 cm⁻¹.", "The line at 186 cm⁻¹ is 84% as strong as the strongest, so a small error could make them change places.", "In the vibration at 105 cm⁻¹, with the largest move of an atom taken as 0.1 Å, the first-order changes of length include −0.07 to +0.07 Å for Ca–O (2.38 to 2.45 Å long, and changing most at 2.45) and −0.08 to +0.08 Å for Sr–O (2.44 to 2.60 Å long, and changing most at 2.60).", "For the three strongest lines above 50 cm⁻¹, the sites with at least 15% of the kinetic energy are: O3 (100%) in the A2 line at 105 cm⁻¹; O3 (33%), O2 (30%) and Ca (18%) in the B1 line at 186 cm⁻¹; O3 (41%), O1 (36%) and O2 (23%) in the A1 line at 443 cm⁻¹. An element's sites are numbered in the structure's order.", "The polar mode at 39 cm⁻¹ is so soft that a small error in the forces would move it far."]}, "run_times": {"this_property": ["r²SCAN DFPT Γ-point phonons, permittivity and Born charges with their ground state (10 atoms, 4×4×4 k-mesh, further k-points of its own for the field's response): 30 s on 16 vCPUs (AMD EPYC).", "r²SCAN DFPT Raman tensors and χ⁽²⁾ with their ground state (10 atoms, 3×3×3 k-mesh, 5×5×5 k-mesh for the density and further k-points of its own for the field's response): 2.2 min on 16 vCPUs (AMD EPYC).", "Together these used 43 vCPU-minutes."]}}